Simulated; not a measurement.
{"formula": "SrY2S3", "space_group": "P-3m1", "property": "relaxed structure and formation energy", "method": {"name": "r²SCAN", "program": "dft", "known_error": "On compounds other than oxides and halides in our tests, it missed measured formation enthalpies by 0.06 eV per atom and volumes by 1.6% on average. Its competing phases and elements may have used any of our builds. Put on one zero, their energies agreed within 0.13 meV per atom in nine of ten, but about one magnetic run in fifty ended in another state."}, "notes": ["A learned potential took the relaxation's first steps, and DFT finished it. No distortion of lower symmetry was looked for, except any that an order of spins or orbitals brings, so the crystal may be unstable against one.", "The hull is built from a list of measured and predicted phases of these elements, in the same method. Most of those were relaxed by a learned potential and then loosely by DFT, which in a few left the potential's cell as it was.", "In our tests the cohesive energies of 22 transition metals missed by 0.4 eV per atom on average, and a compound carries its elements' errors in proportion.", "The states at the Fermi level are averaged over about 0.1 eV.", "A label such as S1 counts that element's sites, in the structure's order.", "The formation energy is relative to fcc Sr (ferromagnetic in r²SCAN, unlike the real metal; the moments lower that metal by about 8 meV per Sr atom), hcp Y (ferromagnetic in r²SCAN, unlike the real metal; the moments lower that metal by about 40 meV per Y atom) and orthorhombic S₈.", "Our list of phases has no other structure of this formula, so none was compared."], "values": {"formation_energy_eV_per_atom": -2.317, "energy_above_hull_meV_per_atom": 14, "cohesive_energy_eV_per_atom": 5.47, "band_gap_eV": 0.0, "states_at_fermi_level_per_eV_per_atom": 0.3, "unenhanced_sommerfeld_coefficient_mJ_per_K2_per_mol_of_atoms": 0.72, "density_g_per_cm3": 4.37, "volume_Å3_per_atom": 22.9, "magnetic_order": "none", "dimensions_of_bonding": 3, "is_polar": false, "nearest_neighbours_Å": {"Y–S": 2.75, "Sr–S": 2.95}, "neighbours": {"Sr": "6 S at 2.95 Å [SrS₆ octahedron, angles 86 to 94°]", "Y": "6 S (3 at 2.75 and 3 at 2.83 Å) [YS₆ octahedron]", "S1": "6 Y at 2.75 Å", "S2": "3 Y at 2.83 Å and 3 Sr at 2.95 Å"}, "shortest_distances_of_other_pairs_Å": {"Y–Y": 3.76}, "lowest_mixture_of_other_formulas": [{"formula": "YS", "space_group": "Fm-3m", "share_of_atoms": 0.667, "formation_energy_eV_per_atom": -2.264, "structure_is_from": "the Materials Project"}, {"formula": "SrS", "space_group": "Fm-3m", "share_of_atoms": 0.333, "formation_energy_eV_per_atom": -2.464, "structure_is_from": "the Materials Project"}], "energy_above_that_mixture_meV_per_atom": 14}, "structure": {"cell": {"a": 4.006, "c": 9.888}, "sites": [["Sr", "1a", 0, 0, 0], ["Y", "2d", "1/3", "2/3", 0.3499], ["S", "1b", 0, 0, 0.5], ["S", "2d", "1/3", "2/3", 0.8152]], "relaxed_in": "r²SCAN", "before_relaxation": {"source": "a calculated one from the Open Quantum Materials Database", "space_group": "P-3m1", "cell": {"a": 4.006, "c": 9.912}, "sites": [["Sr", "1a", 0, 0, 0], ["Y", "2d", "1/3", "2/3", 0.349], ["S", "1b", 0, 0, 0.5], ["S", "2d", "1/3", "2/3", 0.8154]]}}, "notes_on_the_results": {"notes": ["Through its 6 S, Sr shares edges with 6 Sr and 6 Y, and corners with 6 Y. Through its 6 S, Y shares edges with 3 Sr and 9 Y, and corners with 3 Sr and 3 Y (Y–S–Y 180°).", "The relaxed crystal is itself among the listed phases, one from OQMD.", "No lower state came from starting with parallel spins."]}, "run_times": {"relaxation_and_ground_state": ["The learned potential PET-MAD, first guess at the structure, which DFT may not use (6 atoms): 15 s on 4 vCPUs (AMD EPYC).", "r²SCAN single point, 5 runs (6 atoms): from 3 s (243 k-points, light settings) to 21 s (243 k-points, spin-polarised, light settings) on 4 vCPUs, summing to 42 s.", "r²SCAN relaxation (6 atoms, 400 k-points, 4 steps): 15 s on 4 vCPUs (Intel Xeon Platinum 8259CL).", "r²SCAN single point with band energies (6 atoms, 400 k-points, bands at 206 k-points): 18 s on 4 vCPUs (Intel Xeon 6975P-C).", "Together these used 6.0 vCPU-minutes."]}}